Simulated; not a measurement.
{"formula": "Rb2CuAgH4", "space_group": "Fddd", "property": "relaxed structure and formation energy", "method": {"name": "r²SCAN", "program": "dft", "known_error": "On compounds other than oxides and halides in our tests, it missed measured formation enthalpies by 0.06 eV per atom and volumes by 1.6% on average. Its competing phases and elements may have used any of our builds. Put on one zero, their energies agreed within 0.13 meV per atom in nine of ten, but about one magnetic run in fifty ended in another state."}, "notes": ["A learned potential took the relaxation's first steps, and DFT finished it. No distortion of lower symmetry was looked for, except any that an order of spins or orbitals brings, so the crystal may be unstable against one.", "The hull is built from a list of measured and predicted phases of these elements, in the same method. Most of those were relaxed by a learned potential and then loosely by DFT, which in a few left the potential's cell as it was.", "In our tests the cohesive energies of 22 transition metals missed by 0.4 eV per atom on average, and a compound carries its elements' errors in proportion.", "The formation energy leaves out zero-point energy, which matters with so much hydrogen.", "The formation energy is relative to bcc Rb, fcc Cu, fcc Ag and H₂ molecules.", "Our list of phases has no other structure of this formula, so none was compared.", "The gap in r²SCAN is typically 20 to 30% too narrow, by our tests."], "structure": {"origin_choice": 2, "cell": {"a": 4.963, "b": 11.633, "c": 21.104}, "sites": [["Rb", "16g", 0.125, 0.125, 0.452], ["Cu", "8a", 0.125, 0.125, 0.125], ["Ag", "8b", 0.125, 0.125, 0.625], ["H", "32h", 0.0884, 0.2923, 0.3322]], "relaxed_in": "r²SCAN", "before_relaxation": {"source": "a calculated one from the Alexandria database", "space_group": "Fddd", "origin_choice": 2, "cell": {"a": 5.027, "b": 11.799, "c": 21.366}, "sites": [["Rb", "16g", 0.125, 0.125, 0.4514], ["Cu", "8a", 0.125, 0.125, 0.125], ["Ag", "8b", 0.125, 0.125, 0.625], ["H", "32h", 0.0901, 0.2932, 0.3324]]}}, "values": {"formation_energy_eV_per_atom": -0.141, "energy_above_hull_meV_per_atom": 20, "cohesive_energy_eV_per_atom": 2.34, "band_gap_eV": 1.9, "gap_is_direct": true, "least_direct_gap_eV": 1.9, "density_g_per_cm3": 3.78, "volume_Å3_per_atom": 19.04, "magnetic_order": "none", "dimensions_of_bonding": 3, "is_polar": false, "nearest_neighbours_Å": {"Cu–H": 1.69, "Ag–H": 1.94, "Rb–H": 3.1}, "neighbours": {"Rb": "8 H at 3.10 to 3.38 Å", "Cu": "4 H at 1.69 Å and 2 Ag at 2.48 Å (Ag–Cu–Ag 180°) [CuH₄ tetrahedron, angles 103 to 115°]", "Ag": "4 H at 1.94 Å and 2 Cu at 2.48 Å (Cu–Ag–Cu 180°) [AgH₄, with angles of 86, 121 and 124°]", "H": "1 Cu at 1.69 Å, 1 Ag at 1.94 Å and 4 Rb at 3.10 to 3.38 Å"}, "shortest_distances_of_other_pairs_Å": {"Rb–Cu": 3.55, "Rb–Ag": 3.55, "Rb–Rb": 3.76}, "lowest_mixture_of_other_formulas": [{"formula": "RbCuH2", "space_group": "Fddd", "share_of_atoms": 0.5, "formation_energy_eV_per_atom": -0.194, "structure_is_by_analogy": true}, {"formula": "RbH", "space_group": "Fm-3m", "share_of_atoms": 0.25, "formation_energy_eV_per_atom": -0.257, "structure_is_from": "the Materials Project"}, {"formula": "Ag", "share_of_atoms": 0.125}, {"formula": "H2", "share_of_atoms": 0.125}], "energy_above_that_mixture_meV_per_atom": 20}, "notes_on_the_results": {"notes": ["Through its 4 H, Cu shares edges with 2 Ag. Through its 4 H, Ag shares edges with 2 Cu. That count leaves out Rb.", "No moments survive from a start with parallel spins.", "The band gap is direct, at a point near k = (0.49, 0.01, 0). Here k is in the reciprocal axes of the conventional cell."]}, "run_times": {"relaxation_and_ground_state": ["The learned potential PET-MAD, first guess at the structure, which DFT may not use (16 atoms): 12 s on 4 vCPUs (AMD EPYC).", "r²SCAN single point, 2 runs (16 atoms): 15 s (48 k-points, spin-polarised) and 22 s (160 k-points) on 4 vCPUs (Intel Xeon).", "r²SCAN relaxation (16 atoms, 48 k-points, 5 steps): 7 s on 16 vCPUs (Intel Xeon).", "r²SCAN single point with band energies, 2 runs (16 atoms, 48 k-points): 4 s (bands at 45 k-points) and 8 s (bands at 42 k-points) on 16 vCPUs.", "r²SCAN single point with band energies, 2 runs (16 atoms, 48 k-points): 14 s (bands at 23 k-points) and 24 s (bands at 15 k-points) on 4 vCPUs (Intel Xeon).", "Together these used 11 vCPU-minutes."]}}